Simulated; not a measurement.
{"formula": "La8Pd5Pt", "space_group": "I-4", "property": "relaxed structure and formation energy", "method": {"name": "r²SCAN", "program": "dft", "known_error": "On alloys and other crystals with few anions or none in our tests, it missed measured formation enthalpies by 0.05 eV per atom and volumes by 1.5% on average. Its competing phases and elements may have used any of our builds. Put on one zero, their energies agreed within 0.13 meV per atom in nine of ten, but about one magnetic run in fifty ended in another state."}, "notes": ["A learned potential took the relaxation's first steps, and DFT finished it. No distortion of lower symmetry was looked for, except any that an order of spins or orbitals brings, so the crystal may be unstable against one.", "The values with spin–orbit coupling rest on a further run, with no atom moved. All the others leave it out.", "The hull is built from a list of measured and predicted phases of these elements, in the same method. Most of those were relaxed by a learned potential and then loosely by DFT, which in a few left the potential's cell as it was.", "In our tests the cohesive energies of 22 transition metals missed by 0.4 eV per atom on average, and a compound carries its elements' errors in proportion.", "The states at the Fermi level are averaged over about 0.1 eV.", "A label such as La1 counts that element's sites, in the structure's order.", "The formation energy is relative to double hcp La, fcc Pd (ferromagnetic in r²SCAN, unlike the real metal; the moments lower that metal by about 10 meV per Pd atom) and fcc Pt.", "Our list of phases has no other structure of this formula, so none was compared."], "values": {"formation_energy_eV_per_atom": -0.779, "energy_above_hull_meV_per_atom": 28, "cohesive_energy_eV_per_atom": 4.9, "band_gap_eV": 0.0, "states_at_fermi_level_per_eV_per_atom": 1.04, "unenhanced_sommerfeld_coefficient_mJ_per_K2_per_mol_of_atoms": 2.45, "density_g_per_cm3": 7.87, "volume_Å3_per_atom": 27.69, "magnetic_order": "none", "formation_energy_with_spin_orbit_eV_per_atom": -0.774, "band_gap_with_spin_orbit_eV": 0.0, "states_at_fermi_level_with_spin_orbit_per_eV_per_atom": 1.03, "dimensions_of_bonding": 3, "is_polar": false, "nearest_neighbours_Å": {"La–Pt": 2.9, "La–Pd": 2.92}, "neighbours": {"La1": "5 Pd (3 at 2.92 to 2.94 and 2 at 3.45 to 3.51 Å), 1 Pt at 3.43 Å and 5 La at 3.65 to 4.00 Å", "La2": "1 Pt at 2.90 Å, 5 Pd (2 at 2.94 and 3 at 3.45 to 3.49 Å) and 5 La at 3.69 to 4.00 Å", "Pd1": "8 La (4 at 2.94 and 4 at 3.49 Å)", "Pd2": "8 La (4 at 2.92 to 2.94 and 4 at 3.45 to 3.51 Å)", "Pt": "8 La (4 at 2.90 and 4 at 3.43 Å)"}, "lowest_mixture_of_other_formulas": [{"formula": "LaPd", "space_group": "Cmcm", "share_of_atoms": 0.643, "formation_energy_eV_per_atom": -0.844, "structure_is_from": "the Materials Project"}, {"formula": "La7Pt3", "space_group": "P6_3mc", "share_of_atoms": 0.238, "formation_energy_eV_per_atom": -0.844, "structure_is_from": "the Materials Project"}, {"formula": "La7Pd3", "space_group": "P6_3mc", "share_of_atoms": 0.119, "formation_energy_eV_per_atom": -0.534, "structure_is_from": "the Materials Project"}], "energy_above_that_mixture_meV_per_atom": 28}, "structure": {"cell": {"a": 9.18, "c": 9.202}, "sites": [["La", "8g", 0.0535, 0.3085, 0.9339], ["La", "8g", 0.0581, 0.1969, 0.3194], ["Pd", "2a", 0, 0, 0], ["Pd", "8g", 0.1221, 0.2491, 0.6279], ["Pt", "2c", 0, 0.5, 0.25]], "relaxed_in": "r²SCAN", "before_relaxation": {"source": "a calculated one from the Alexandria database", "space_group": "I-4", "cell": {"a": 9.189, "c": 9.214}, "sites": [["La", "8g", 0.0549, 0.3097, 0.9349], ["La", "8g", 0.0592, 0.1957, 0.3176], ["Pd", "2a", 0, 0, 0], ["Pd", "8g", 0.1228, 0.2489, 0.6276], ["Pt", "2c", 0, 0.5, 0.25]]}}, "notes_on_the_results": {"notes": ["The relaxed crystal is itself among the listed phases, one from Alexandria.", "No lower state came from starting with parallel or opposed spins."]}, "run_times": {"relaxation_and_ground_state": ["The learned potential PET-MAD, first guess at the structure, which DFT may not use (14 atoms): 10 s on 4 vCPUs (AMD EPYC).", "r²SCAN single point, 2 runs (14 atoms): 25 s (96 k-points, light settings) and 48 s (3×3×3 k-mesh, spin-polarised) on 4 vCPUs (AMD EPYC).", "r²SCAN single point, 18 runs (14 atoms): from 17 s to 43 s (both of those: 96 k-points, spin-polarised, light settings) on 16 vCPUs (AMD EPYC), summing to 6.9 min.", "r²SCAN relaxation (14 atoms, 96 k-points, 5 steps): 21 s on 16 vCPUs (AMD EPYC).", "r²SCAN single point with band energies (14 atoms, 108 k-points, bands at 89 k-points): 37 s on 16 vCPUs (AMD EPYC).", "r²SCAN single point with density of states (14 atoms, 4×4×4 k-mesh, 8×8×8 k-mesh for the density of states): 28 s on 16 vCPUs (AMD EPYC).", "r²SCAN+SOC single point with density of states (14 atoms, 4×4×4 k-mesh, 8×8×8 k-mesh for the density of states): 1.9 min on 16 vCPUs (AMD EPYC).", "Together these used 2.8 vCPU-hours."]}}